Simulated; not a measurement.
{"step": "Ni(iPr-amd)2* → Ni(iPr-amd)* + iPr-amd*", "abbreviations": {"iPr-amd": "N,N'-diisopropylacetamidinate, C8H17N2"}, "face": "Ni₂Al₃(10-11)", "about": "Part of a network of reactions for the thermal atomic layer deposition of Ni2Al3 on itself. The slab was cut from the crystal at rev-vdW-DF2's lattice (a = 4.023, c = 4.895 Å), and is 8.5 Å thick, with its lowest 56% of atoms held and Al outermost. In rev-vdW-DF2 it had the lowest surface energy of 27 endings of 9 low-index faces that aren't polar, each in its smallest cell, at chemical potentials midway between those of the film's equilibria with its two neighbouring solids. In rev-vdW-DF2's tests of this slab with Cl, CO and an adatom, a finer k-mesh than the energies' moved an energy of adsorption by up to 0.01 eV (0.9%), a wider cell (where the site was the same) by 0.01 eV (0.9%), and more held layers by 0.04 eV (2.9%), where the percentages are of those energies' mean size.", "method": "Plane-wave PAW DFT in our DFT code. rev-vdW-DF2 made the structures and vibrations, from starts that learned potentials proposed, and r²SCAN+rVV10, optB88-vdW and RPBE are single points on those structures. optB88-vdW is close kin to rev-vdW-DF2, so their agreement shows little, and RPBE has no dispersion, so it binds large fragments too weakly. A star marks what is adsorbed. Each fragment is alone in its cell on a clean face, where a film that grows is crowded and rough. Energies are electronic, with no zero-point energy unless they say so. The slab is Al96Ni48, with its lowest 80 atoms held, in a cell of 1.93 nm² by 27.5 Å, with a dipole correction. Its k-mesh is 2×2 shifted for structures and 3×3 for energies, which are extrapolated from a Gaussian smearing of 0.2 eV. Each energy had a search for lower electronic states. rev-vdW-DF2's also tested for a magnet, and the other methods have spin only where it found one. Wavenumbers are with the slab held still, so by the reduced mass the stretch of a bond to one of its atoms is too low, by up to about half where that atom is much the lighter. Reactants and products are each at their lowest found, and apart, from runs that aren't among those timed here. For a metal complex that any cycle doses, a whole silane, H2, O2, O3 and N2O, that is only among the forms in which it lands from the gas. Free molecules and solids were relaxed in rev-vdW-DF2 too, in cells and meshes of their own, and each method has one cutoff for them and the slab. Atoms count as bonded within 1.22 times the sum of their covalent radii plus 0.1 Å, and hollows of different stacking aren't told apart.", "search": "The learned potential PET-MAD began 32 scans, and refined the lowest, which it also tried at 24 other places. Another learned potential climbed from 32 copies of the lowest tops. A second search began from a low pose of Ni(iPr-amd)2* that DFT had relaxed. DFT tried 6 of the lowest paths, and a lower one may exist. Moves between sites and conformers are taken to be faster than the step. One calculator jumped between all these structures, which is the likely cause of any warning on its trajectory's energy.", "known_errors": ["Against 15 barriers of small molecules on Ru, Rh, Ir and NiAl, derived from measurements (three are those of functionals that match molecular beams, one of them RPBE), the mean absolute error was 0.41 eV (46% of the mean size) in rev-vdW-DF2, 0.50 (55%) in r²SCAN+rVV10, 0.35 (39%) in optB88-vdW and 0.16 (18%) in RPBE. On average rev-vdW-DF2 put the 7 from the gas 0.56 eV (77%) too low, the 5 splittings on the surface 0.29 eV (31%) too low and the 3 recombinations 0.28 eV (22%) too high. In rev-vdW-DF2, 29 differences between them of over 0.2 eV (0.87 on average) were 58% off, and 86% had the right sign. So rev-vdW-DF2 missed our pass mark (0.2 eV and 25%, with differences under 50% off and 85% right in sign). RPBE met it. Trends between faces are barely tested. No measured case had a halogen, a precursor or a large ligand, or was on Mo or a silicide.", "In all 26 whole reactions that were checked against tabulated enthalpies (of metal halides, carbonyls and RuO₄), all four methods put the way from the gaseous precursor to the film too far uphill, by a mean 1.6 to 1.9 eV a molecule (47% to 57% of the mean size). Their spread doesn't show this error, and how it's shared among the steps is unknown.", "A random 162 steps were searched again on PET-MAD alone, about three times as hard and from another seed. In rev-vdW-DF2 its top was over 0.1 eV lower (about 14% of a typical barrier) in 24, and that much higher in 11. Only 10 of the lower ones were converged saddles that lead to the products, and those were at most 0.5 eV lower.", "As a test of the program alone, VASP made r²SCAN+rVV10 single points on the same structures for 1099 steps of smaller fragments without spin. Its barriers differed from our DFT code's by a mean 0.004 eV (0.6% of their mean size), and by at most 0.03."], "outcome": "The top is a saddle that was converged on DFT's forces, with a negative curvature along its mode. DFT relaxations from its two sides gave the structures before and after it. Those could stop at 0.05 eV/Å, so either may be a shelf and no true minimum.", "top_above_the_reactants_eV": {"rev-vdW-DF2": 0.58, "r²SCAN+rVV10": 0.67, "optB88-vdW": 0.56, "RPBE": 0.47, "range": "0.20 eV, 35% of their mean size (0.11 eV without RPBE)"}, "top_above_the_free_molecule_eV": {"rev-vdW-DF2": -4.61, "r²SCAN+rVV10": -4.58, "optB88-vdW": -4.84, "RPBE": -1.61, "range": "3.23 eV, 83% of their mean size (0.26 eV without RPBE)", "signs": "agree"}, "reaction_energy_eV": {"rev-vdW-DF2": -1.27, "r²SCAN+rVV10": -1.32, "optB88-vdW": -1.24, "RPBE": -1.87, "range": "0.63 eV, 44% of their mean size (0.08 eV without RPBE)", "signs": "agree"}, "rates": {"about": "By transition-state theory, at kT/h over the highest in free energy of the top and the two sides, with no tunnelling, diffusion or count of equivalent paths. Where two fragments meet, a constant is per site, and is to be multiplied by both coverages. The adsorbate's atoms vibrate harmonically on a rigid slab, with imaginary modes and those under 50 cm⁻¹ raised to that, which understates the entropy of what is loosely bound.", "°C": [200, 300, 400], "forward": {"rev-vdW-DF2_zero_point_change_to_the_top_eV": -0.02, "rev-vdW-DF2_prefactor_over_the_top_at_300_°C_per_s": "2.7e+13", "log10_rate_constant_per_s": {"rev-vdW-DF2": [7.5, 8.5, 9.3], "r²SCAN+rVV10": [6.5, 7.7, 8.6], "optB88-vdW": [7.6, 8.7, 9.4], "RPBE": [8.6, 9.5, 10.1], "range": [2.1, 1.8, 1.5], "range_without_RPBE": [1.1, 1.0, 0.8]}}, "backward": {"rev-vdW-DF2_zero_point_change_to_the_top_eV": -0.03, "rev-vdW-DF2_prefactor_over_the_top_at_300_°C_per_s": "3.0e+11", "log10_rate_constant_per_s": {"rev-vdW-DF2": [-7.9, -4.5, -2.1], "r²SCAN+rVV10": [-9.4, -5.8, -3.2], "optB88-vdW": [-7.4, -4.1, -1.8], "RPBE": [-13.1, -8.9, -5.8], "range": [5.7, 4.8, 4.0], "range_without_RPBE": [2.0, 1.7, 1.4]}}, "from_the_gas": {"about": "Of an ideal gas that is trapped at every collision, and then either leaves or takes this step, on 15 sites a nm².", "collisions_per_site_and_s_at_10_Pa": [4400.0, 4000.0, 3700.0], "log10_chance_per_collision": {"rev-vdW-DF2": [0.0, 0.0, 0.0], "r²SCAN+rVV10": [0.0, 0.0, 0.0], "optB88-vdW": [0.0, 0.0, 0.0], "RPBE": [0.0, 0.0, 0.0], "range": [0.0, 0.0, 0.0], "range_without_RPBE": [0.0, 0.0, 0.0]}}}, "in_rev-vdW-DF2": {"apart": {"Ni(iPr-amd)2*": "Ni to 4 Al; N to 2 Al (×2)", "Ni(iPr-amd)*": "Ni to 4 Al; N to 1 Al (×2)", "iPr-amd*": "N to 1 Al (×2)"}, "along_the_path": {"before": {"eV_against_the_top_on_the_structures_mesh": -0.57, "parting_Ni1–N7_Å": 2.05, "bonded": "Ni to 4 Al; N to 2 Al (×2)"}, "top": {"eV_against_the_top_on_the_structures_mesh": 0.0, "parting_Ni1–N7_Å": 2.77, "bonded": "Ni to 4 Al; N to 2 Al (×2)"}, "after": {"eV_against_the_top_on_the_structures_mesh": -1.59, "parting_Ni1–N7_Å": 4.61, "bonded": "Ni to 4 Al; N to 1 Al (×2); N to 2 Al"}}, "at_the_top": {"bonds_to_the_slab_Å": {"Ni1–Al(s)": [2.31, 2.41, 2.47, 2.5], "N18–Al(s)": [2.08, 2.21], "N45–Al(s)": [2.09, 2.1]}, "own_bonds_Å": {"C2–C6": 1.51, "C6–N7": 1.3, "N7–C8": 1.49, "C8–C10": 1.53, "C8–C14": 1.54, "C6–N18": 1.42, "N18–C19": 1.52, "C19–C21": 1.54, "C19–C25": 1.52, "C29–C33": 1.51, "Ni1–N34": 2.03, "C33–N34": 1.31, "N34–C35": 1.49, "C35–C37": 1.53, "C35–C41": 1.53, "C33–N45": 1.43, "N45–C46": 1.52, "C46–C48": 1.52, "C46–C52": 1.53}, "bader_charge_e": -3.36, "bader_charges_e": {"Ni1": -1.34, "C2": 0.0, "C6": 0.94, "N7": -1.18, "C8": 0.33, "C10": 0.03, "C14": 0.01, "N18": -1.39, "C19": 0.29, "C21": -0.0, "C25": 0.02, "C29": -0.0, "C33": 0.91, "N34": -1.09, "C35": 0.32, "C37": 0.03, "C41": 0.01, "N45": -1.42, "C46": 0.28, "C48": 0.01, "C52": 0.01}, "work_function_eV": {"clean": 3.88, "with_it": 2.81}, "largest_move_of_a_slab_atom_Å": 0.48, "wavenumbers_cm-1": "78i 23 47 55 67 69 80 81 88 101 111 124 127 135 138 143 154 158 164 175 182 185 203 207 214 225 234 242 250 267 278 285 293 299 315 316 324 334 348 378 385 390 395 410 432 444 465 482 515 537 568 585 617 647 671 747 756 761 792 856 865 894 895 901 906 908 911 921 923 931 931 937 943 991 991 1004 1005 1085 1089 1099 1103 1111 1115 1121 1128 1140 1141 1149 1154 1180 1194 1288 1290 1296 1317 1317 1336 1337 1340 1342 1342 1343 1345 1349 1351 1359 1361 1363 1365 1408 1412 1417 1418 1421 1424 1425 1427 1430 1434 1434 1439 1443 1446 1447 1450 1452 1455 1467 1468 1493 1533 2792 2845 2876 2921 2926 2926 2927 2929 2931 2934 2941 2944 2949 2969 2970 2988 2990 2994 2995 2997 2999 3000 3001 3002 3005 3006 3008 3013 3014 3033 3038 3057 3064 3109", "structure_Å": "Ni1 0.00 0.00 1.61; C2 4.44 1.06 3.53; H3 4.27 0.68 4.55; H4 5.38 0.63 3.17; H5 4.56 2.14 3.58; C6 3.31 0.68 2.61; N7 2.25 1.41 2.41; C8 1.91 2.63 3.19; H9 1.09 3.08 2.59; C10 1.31 2.23 4.54; H11 0.47 1.53 4.40; H12 0.94 3.12 5.06; H13 2.06 1.74 5.18; C14 2.94 3.75 3.39; H15 3.54 3.63 4.31; H16 2.40 4.70 3.48; H17 3.63 3.85 2.53; N18 3.46 -0.53 1.87; C19 3.81 -1.74 2.73; H20 3.74 -2.56 1.99; C21 5.21 -1.85 3.35; H22 5.40 -2.92 3.54; H23 5.29 -1.32 4.31; H24 5.99 -1.49 2.67; C25 2.73 -1.99 3.77; H26 2.76 -1.24 4.58; H27 1.74 -1.96 3.31; H28 2.88 -2.98 4.23; C29 -3.96 -0.88 3.15; H30 -4.11 -0.74 4.24; H31 -3.85 -1.97 2.98; H32 -4.87 -0.56 2.64; C33 -2.75 -0.13 2.62; N34 -1.52 -0.48 2.87; C35 -1.32 -1.51 3.93; H36 -2.27 -1.67 4.45; C37 -0.36 -0.96 4.97; H38 -0.13 -1.73 5.73; H39 0.59 -0.63 4.52; H40 -0.80 -0.09 5.49; C41 -0.89 -2.86 3.36; H42 -0.67 -3.56 4.17; H43 0.00 -2.76 2.72; H44 -1.68 -3.29 2.73; N45 -3.02 1.00 1.80; C46 -3.31 2.21 2.67; H47 -3.49 3.02 1.93; C48 -2.12 2.63 3.51; H49 -1.21 2.72 2.89; H50 -2.32 3.61 3.97; H51 -1.91 1.91 4.32; C52 -4.59 2.12 3.51; H53 -4.46 1.46 4.39; H54 -5.44 1.77 2.91; H55 -4.83 3.13 3.88; Al(s) -0.77 -1.37 -0.09; Al(s) 1.16 1.56 0.09; Al(s) -1.59 1.24 0.28; Al(s) 1.93 -0.94 0.33; Al(s) 4.64 -0.41 0.16; Al(s) -4.30 0.75 0.16"}}, "run_times": ["a search for a fragment's poses with the learned potential PET-MAD (199 atoms): 4,351 s on 16 vCPUs (AMD EPYC).", "a search for a step's saddles with the learned potential PET-MAD, 2 runs (199 atoms): 5,078 to 5,922 s each on 16 vCPUs (AMD EPYC, Intel Xeon).", "rev-vdW-DF2 search for a saddle and its ends in our DFT code, with the learned potential PET-MAD choosing the steps, 2 runs (199 atoms): 5,093 to 28,839 s each on 16 vCPUs (Intel Xeon).", "rev-vdW-DF2 relaxation of a slab in our DFT code (144 atoms): 128 s on 16 vCPUs (Intel Xeon).", "rev-vdW-DF2 single point on a slab in our DFT code, with a search for lower electronic states, 2 runs (144 atoms): 99 to 707 s each on 16 vCPUs (AMD EPYC, Intel Xeon).", "r²SCAN+rVV10 single point on a slab in our DFT code, with a search for lower electronic states, 2 runs (144 to 199 atoms): 380 to 1,274 s each on 16 vCPUs (Intel Xeon).", "optB88-vdW single point on a slab in our DFT code, with a search for lower electronic states, 2 runs (144 to 199 atoms): 102 to 255 s each on 16 vCPUs (AMD EPYC, Intel Xeon).", "RPBE single point on a slab in our DFT code, with a search for lower electronic states, 2 runs (144 to 199 atoms): 76 to 134 s each on 16 vCPUs (AMD EPYC).", "searches for saddles and their ends with a learned potential, and not DFT (199 atoms): 27 s on one shared H100.", "rev-vdW-DF2 relaxation of a held top in our DFT code, with the learned potential PET-MAD choosing the steps (199 atoms): 450 s on 16 vCPUs (Intel Xeon).", "a run of our DFT code that needed more memory (199 atoms): 548 s on 16 vCPUs (Intel Xeon).", "rev-vdW-DF2 single point on a slab in our DFT code, with a search for lower electronic states (199 atoms): 297 s on 32 vCPUs (AMD EPYC).", "rev-vdW-DF2 force constants of an adsorbate by finite differences in our DFT code, 10 runs (199 atoms): 1,093 to 5,842 s each on 16 vCPUs (AMD EPYC, Intel Xeon)."]}